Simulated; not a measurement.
{"formula": "Sr2HfO4", "space_group": "I4/mmm", "property": "orbital make-up of the electronic states", "method": {"name": "r²SCAN, with Löwdin's projections of the states", "program": "our DFT code", "known_error": "In our tests on 61 crystals, our DFT code and VASP agreed within 0.05 eV on a centre and 1 point on a share nine times in ten, but another choice of orbitals often changes a share by 10 to 60% of itself, and typically moves a centre by 0.1 eV, or by 0.3 for an early metal's d and 0.7 for a metal's p."}, "notes": ["Our DFT code projects the states on free atoms' orbitals, made orthogonal by Löwdin's method, and our own script averages over energy, so counts and shares are approximate.", "A shell's centre is the mean energy of the middle 80% of its filled states, over all its element's atoms, and its marks are the means around their 10% and 90% points. Its count includes its share of the bonds, so a formally empty shell has one too.", "What a shell has below the lowest energy that is counted, as in the 2s bands of N, O and F, is left out, so its count can be short.", "Energies are from the valence-band top, and states are counted down to −12 eV. A shell may have gaps between its marks, so its centre is a mean and needn't be a level. Weight in a distant band can pull a mark far out, and the centre too.", "The shares of the highest filled and the lowest empty state are means over any states that are degenerate with them. Those within 0.3 eV can differ, since a flatter band nearby can outweigh that state.", "The rest of the states lies in shells that aren't named, such as most elements' outer s, or in no orbital, as between the atoms. Most metals' empty p shells aren't projected on, so their neighbours' counts and shares take in part of that weight.", "The empty d shell of Sr is projected on for the shares, and not for the counts.", "The d shell of Sr is wide enough to take in part of the neighbours' states, so its weight in the filled states can be too high.", "These states are calculated without spin–orbit coupling, which would split Hf 5d.", "The remaining notes are on the crystal's structure and ground state.", "The gap in r²SCAN is typically 20 to 30% too narrow, by our tests."], "caution": "The crystal's structure or ground state is in some doubt; see the notes after the results.", "values": {"filled_shells": {"Hf 5d": {"electrons_per_atom": 1.8, "centre_eV": -2.89, "lower_mark_eV": -4.1, "upper_mark_eV": -1.5}, "O 2p": {"electrons_per_atom": 5.2, "centre_eV": -1.59, "lower_mark_eV": -3.4, "upper_mark_eV": -0.3}}, "shares_within_0.3_eV_of_the_valence_band_top_percent": {"O 2p": 94, "Sr 4d": 4, "the rest": 3}, "shares_within_0.3_eV_of_the_conduction_band_bottom_percent": {"Hf 5d": 85, "Sr 4d": 12, "O 2p": 2, "the rest": 1}, "shares_of_the_highest_filled_state_percent": {"O 2p": 98, "the rest": 1}, "shares_of_the_lowest_empty_state_percent": {"Hf 5d": 86, "Sr 4d": 14}}, "structure": {"cell": {"a": 4.09, "c": 12.745}, "sites": [["Sr", "4e", 0, 0, 0.3526], ["Hf", "2a", 0, 0, 0], ["O", "4c", 0, 0.5, 0], ["O", "4e", 0, 0, 0.1643]], "relaxed_in": "r²SCAN", "starting_structure": "a calculated one from the Materials Project"}, "ground_state": {"method": "r²SCAN", "program": "our DFT code", "energy_above_hull_meV_per_atom": 25, "magnetic_order": "none"}, "notes_on_the_results": {"notes": ["The remaining notes are on the crystal's structure and ground state.", "Another structure of this formula, one from the Materials Project in space group P4_2/ncm, lies 13 meV per atom below the crystal."]}, "run_times": {"this_property": ["Our DFT code, r²SCAN single point with density of states, 2 runs (7 atoms, 7×7×7 k-mesh, 14×14×14 k-mesh for the density of states): 8 s each on 16 vCPUs (AMD EPYC).", "Of these, the runs added for the analysis of the shells (methods run: r²SCAN) used 2.1 vCPU-minutes.", "Of these, the runs added for the analysis of the band edges (methods run: r²SCAN) used 2.1 vCPU-minutes.", "A calculation may also rest on runs that weren't added for it."]}}